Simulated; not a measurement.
{"formula": "Rb3K3FeBr8", "space_group": "C2/m", "property": "refractive index and optical absorption", "method": {"name": "r²SCAN+U+rVV10 by independent particles, moved to HSE06's gap, without excitons, local fields, phonons or spin–orbit coupling", "program": "dft", "known_error": "We have no test on magnets, and in our tests on 54 other crystals with direct gaps over 1.2 eV, it missed the refractive index measured below the gap by 3% on average."}, "notes": ["In a magnet one shift for all transitions is crude, and those within an ion's own shell, which colour many such crystals, are missing.", "The onsets share the error of HSE06's gap. In our tests on 44 magnetic insulators of 3d metals, HSE06 missed the measured gap, mostly an edge of absorption, by 0.7 eV on average, and was usually too wide.", "Coordinates of k are in the reciprocal axes of the conventional cell.", "The remaining notes are on the crystal's structure and ground state.", "In our tests on five chlorides and bromides, the gap in r²SCAN with a U was up to 1.5 eV too narrow.", "r²SCAN+U+rVV10 can choose the wrong magnetic order, or give one to a crystal that really has none.", "With a U, an order of the d orbitals can distort a crystal far more than it really does."], "caution": "The crystal's structure or ground state is in some doubt; see the notes after the results.", "structure": {"cell": {"a": 15.93, "b": 9.209, "c": 9.401, "beta": 124.27}, "sites": [["Rb", "2a", 0, 0, 0], ["Rb", "4e", 0.25, 0.25, 0], ["K", "2d", 0, 0.5, 0.5], ["K", "4f", 0.25, 0.25, 0.5], ["Fe", "2c", 0, 0, 0.5], ["Br", "4i", 0.2074, 0, 0.7004], ["Br", "4i", 0.2547, 0, 0.2639], ["Br", "8j", 0.0034, 0.2083, 0.3026]], "relaxed_in": "r²SCAN+U+rVV10 (U = 2.5 eV on Fe)", "starting_structure": "a calculated one from the Alexandria database"}, "values": {"refractive_index_at_long_wavelengths": 1.63, "electronic_permittivity": 2.64, "refractive_index_at_589_nm": 1.65, "birefringence_at_long_wavelengths": 0.008, "birefringence_at_589_nm": 0.009, "abbe_number": 34, "onset_of_direct_absorption_at_1_per_μm_eV": 4.69, "onset_above_band_gap_eV": 0.84, "onset_of_direct_absorption_at_10_per_μm_eV": 5.31, "direct_absorption_at_589_nm_per_μm": 0, "efficiency_of_an_ideal_solar_cell_0.5_μm_thick_by_direct_absorption_percent": 0.0}, "ground_state": {"method": "r²SCAN+U+rVV10", "program": "dft", "energy_above_hull_meV_per_atom": 39, "magnetic_order": "ferromagnetic", "kind_of_order_is_decided_in_this_method": false}, "notes_on_the_results": {"notes": ["Every transition is moved up by 0.66 eV, which makes the least direct gap 3.85 eV, as in HSE06. That is also its band gap.", "The transition across r²SCAN+U+rVV10's least direct gap, at the zone-boundary point k = (1, 0, 0), is forbidden or nearly so: its Kane energy 2|p|²/m is under 0.01 eV. The first transition at that point whose mean Kane energy is 1 eV or more lies 2.35 eV higher.", "Direct absorption that is under 1 per μm, but can still matter in a thick piece, begins at the least direct gap of 3.85 eV.", "Some polarisation reaches 1 per μm at 4.68 eV, and at 4.78 eV all of them do, a spread of 0.10 eV. The first polarisation lies nearly perpendicular to the bc plane and the last along b, 90° apart.", "Up to 11 eV, the mean ε₂, smoothed by 0.1 eV, has 5 peaks, of which the lowest in energy and the most prominent are 0.66 at 5.3 eV, 1.3 at 6.6 eV, 3.7 at 8.8 eV and 3.7 at 10.6 eV.", "The remaining notes are on the crystal's structure and ground state.", "The crystal's structure is within 0.1 Å of space group R-3m.", "The crystal's relaxation began in space group R-3m with 15 atoms in the primitive cell, and didn't keep that symmetry.", "The magnetic order is undecided, since the lowest states are too close to rank with confidence. The spins lie 9.2 Å or more apart and hardly couple, so they would be paramagnetic at all but the lowest temperatures."]}, "run_times": {"this_property": ["HSE06 single point (15 atoms, 2×2×2 k-mesh, spin-polarised): 47 s on 16 vCPUs (Intel Xeon).", "r²SCAN+U+rVV10 single point with independent-particle optics (15 atoms, 4×4×4 k-mesh, 166 bands, k·p interpolation between the k-points, spin-polarised): 2.3 min on 16 vCPUs (Intel Xeon).", "r²SCAN+U+rVV10 single point with independent-particle optics (15 atoms, 4×4×4 k-mesh, 1 k-point for the optics, 43 empty bands, spin-polarised): 2.4 min on 16 vCPUs (Intel Xeon).", "Together these used 88 vCPU-minutes."]}}